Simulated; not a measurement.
{"formula": "CmAt2", "space_group": "R3m", "property": "relaxed structure and formation energy", "method": {"name": "r²SCAN+rVV10", "program": "dft", "known_error": "On compounds of Pa to Cm in our tests, with or without rVV10, it missed over 50 measured formation enthalpies by 0.07 to 0.08 eV per atom and 147 volumes by 2.2% on average."}, "notes": ["DFT took every step of the relaxation. No distortion of lower symmetry was looked for, except any that an order of spins or orbitals brings, so the crystal may be unstable against one.", "The values with spin–orbit coupling rest on a further run, with no atom moved and the spins started along c. All the others leave it out. With Pa to Cm we haven't tested the coupling's effect on the formation energy against measurement, and it can differ much between functionals and between programs.", "The hull is built from a list of measured and predicted phases of these elements, in the same method. Most of those were relaxed by a learned potential and then loosely by DFT, which in a few left the potential's cell as it was.", "The density takes Cm's mass number as 247.", "A label such as At1 counts that element's sites, in the structure's order.", "Nearly all the compounds of At and Cm from which the hull is built are copies of like elements' compounds, so a missing competing phase is likelier than usual.", "Spin–orbit coupling, left out unless a result names it, is strong in At. In our r²SCAN tests it raised four astatides' formation energies by 0.2 eV per At atom, lowered KAtF₄'s by as much, and narrowed the astatides' gaps by up to 0.9 eV.", "r²SCAN+rVV10 can choose the wrong magnetic order, or give one to a crystal that really has none."], "caution": "Some of these results are doubtful; see the notes after them.", "structure": {"cell": {"a": 4.175, "c": 23.573}, "sites": [["Cm", "3a", 0, 0, 0], ["At", "3a", 0, 0, 0.2409], ["At", "3a", 0, 0, 0.4259]], "relaxed_in": "r²SCAN+rVV10", "before_relaxation": {"source": "a guess, made by putting other elements into another crystal's structure, with its cell estimated from like compounds, by learned potentials and a fit to DFT's volumes", "space_group": "R3m", "cell": {"a": 4.167, "c": 24.869}, "sites": [["Cm", "3a", 0, 0, 0], ["At", "3a", 0, 0, 0.2498], ["At", "3a", 0, 0, 0.4169]]}}, "values": {"formation_energy_eV_per_atom": -1.155, "energy_above_hull_meV_per_atom": 0, "band_gap_eV": 0.36, "gap_is_direct": false, "least_direct_gap_eV": 1.34, "density_g_per_cm3": 9.34, "volume_Å3_per_atom": 39.53, "magnetic_order": "ferromagnetic", "kind_of_order_is_decided_in_this_method": false, "net_moment_μB_per_formula_unit": 8.0, "formation_energy_with_spin_orbit_eV_per_atom": -1.01, "band_gap_with_spin_orbit_eV": 0.26, "dimensions_of_bonding": 2, "is_polar": true, "nearest_neighbours_Å": {"Cm–At": 3.25}, "neighbours": {"Cm": "6 At at 3.25 Å [CmAt₆ trigonal prism]", "At1": "3 Cm at 3.25 Å", "At2": "3 Cm at 3.25 Å"}, "lowest_mixture_of_other_formulas": [{"formula": "Cm2At5", "space_group": "P2_1/m", "share_of_atoms": 0.933, "formation_energy_eV_per_atom": -1.196, "structure_is_by_analogy": true}, {"formula": "Cm", "share_of_atoms": 0.067}], "energy_above_that_mixture_meV_per_atom": -38}, "notes_on_the_results": {"notes": ["The strongest bonds, judged by their lengths, form layers, and the shortest contact between those is At–At at 4.25 Å.", "The formation energy is relative to antiferromagnetic distorted double hcp Cm and solid At₂ (a calculated form, as the solid has never been made).", "Another structure of this formula, one built by analogy with a form of LaBr₂, in space group P6_3/mmc, lies 1 meV per atom above the crystal, which counts as a tie, and has nearly the same volume.", "Astatine and curium have no stable isotopes, so this crystal is radioactive.", "The magnetic order is undecided, since the lowest states are too close to rank with confidence.", "The gap depends on the order: in r²SCAN+rVV10 and on the same k-points, another state, with opposed spins and no net moment, has a gap that is 0.24 eV wider.", "The band gap runs from the top of the valence bands at the zone-boundary point k = (0, 0, 1.5) in the majority spin to the bottom of the conduction bands at Γ in the other. The least direct gap within one spin lies at the zone-boundary point k = (0, 0, 1.5). Here k is in the reciprocal axes of the conventional cell.", "Spin–orbit coupling changes the gap by at most a third, and on average narrows the direct gaps by under a third of the least one, so the bands are taken not to be inverted by it.", "In r²SCAN+rVV10, a gap as narrow as this crystal's is often half the real one, or less."]}, "run_times": {"relaxation_and_ground_state": ["r²SCAN+rVV10 single point, 8 runs (spin-polarised): from 18 s (6 atoms, 64 k-points, light settings) to 59 s (3 atoms, 392 k-points) on 4 vCPUs (Intel Xeon), summing to 4.3 min.", "r²SCAN+rVV10 single point, 2 runs (12 atoms, spin-polarised, light settings): 26 s (32 k-points) and 55 s (64 k-points) on 16 vCPUs (Intel Xeon).", "r²SCAN+rVV10 relaxation (3 atoms, 196 k-points, spin-polarised, 26 steps): 10 min on 4 vCPUs (Intel Xeon).", "r²SCAN+rVV10 relaxation, 2 runs (spin-polarised): 41 s (3 atoms, 392 k-points, 2 steps) and 4.2 min (6 atoms, 196 k-points, 12 steps) on 16 vCPUs (Intel Xeon).", "r²SCAN+rVV10 single point with band energies, 4 runs (3 atoms, spin-polarised): from 49 s (108 k-points, bands at 13 k-points) to 1.9 min (392 k-points, bands at 151 k-points) on 4 vCPUs (Intel Xeon), summing to 5.2 min.", "r²SCAN+rVV10+SOC single point with band energies (3 atoms, 108 k-points, bands at 13 k-points): 1.8 min on 4 vCPUs (Intel Xeon).", "r²SCAN+rVV10+SOC single point with band energies (3 atoms, 108 k-points, with a search for the band edges over many further k-points): 55 s on 16 vCPUs (Intel Xeon).", "Together these used 3.4 vCPU-hours."]}}